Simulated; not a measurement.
{"formula": "SrRhGa4", "space_group": "Pmma", "property": "electric field gradients and quadrupole couplings", "method": {"name": "r²SCAN", "program": "dft", "known_error": "In our tests on 74 crystals, 83 quadrupole couplings of various elements lay typically 10% from the measured ones, and within 25% four times in five, though small ones can be far off."}, "notes": ["The gradients are for atoms at rest. Vzz is the tensor's principal value of largest size. A coupling is the size of eQVzz/h, for the isotope's tabulated quadrupole moment Q (Stone, IAEA, INDC(NDS)-0833, 2021). A site's number counts its element's sites in the structure's order."], "caution": "Some of these results are doubtful; see the notes after them.", "values": {"sites": {"Sr": {"Vzz_1e21_V_per_m2": -3.59, "asymmetry": 0.85, "isotope": "87Sr", "quadrupole_coupling_size_MHz": 26.5, "highest_NQR_line_MHz": 4.14}, "Rh": {"Vzz_1e21_V_per_m2": null}, "Ga1": {"Vzz_1e21_V_per_m2": -16.6, "asymmetry": 0.14, "Vzz_axis": "towards a neighbouring Rh", "isotope": "69Ga", "quadrupole_coupling_size_MHz": 68.7, "highest_NQR_line_MHz": 34.5}, "Ga2": {"Vzz_1e21_V_per_m2": 3.51, "asymmetry": 0.15, "Vzz_axis": "along a", "isotope": "69Ga", "quadrupole_coupling_size_MHz": 14.5, "highest_NQR_line_MHz": 7.27}, "Ga3": {"Vzz_1e21_V_per_m2": 6.43, "asymmetry": 0.73, "Vzz_axis": "at 82° to its shortest bond (to Rh)", "isotope": "69Ga", "quadrupole_coupling_size_MHz": 26.6, "highest_NQR_line_MHz": 14.4}}}, "structure": {"cell": {"a": 7.859, "b": 4.089, "c": 7.232}, "sites": [["Sr", "2e", 0.25, 0, 0.3871], ["Rh", "2e", 0.25, 0, 0.8183], ["Ga", "2a", 0, 0, 0], ["Ga", "2f", 0.25, 0.5, 0.0558], ["Ga", "4j", 0.0658, 0.5, 0.7077]], "relaxed_in": "r²SCAN", "starting_structure": "a calculated one from the Alexandria database"}, "ground_state": {"method": "r²SCAN", "program": "dft", "energy_above_hull_meV_per_atom": 41, "magnetic_order": "none"}, "notes_on_the_results": {"notes": ["In 10²¹ V/m², Vzz comes out as −0.91 (asymmetry 0.37) at Rh. That isn't given as a value, since it changes much with the k-points.", "By Löwdin's projections, Ga1's p orbital along the axis of Vzz holds 0.80 electrons, and the two across it 0.59 each on average; Ga2's p orbital along the axis of Vzz holds 0.64 electrons, and the two across it 0.71 each on average; Ga3's p orbital along the axis of Vzz holds 0.62 electrons, and the two across it 0.72 each on average. These counts move charge from anions to cations, so they compare only between sites with like neighbours, and to about 0.03 electron. In our tests such counts followed large changes of a gradient, but not always those of about 10%.", "At Sr, a coarser mesh of k-points may change the gradient by up to a quarter, or by 0.04 × 10²¹ V/m² where it is small.", "Where the asymmetry is near 1, Vzz's sign and axis say little."]}, "run_times": {"this_property": ["r²SCAN single point with electric field gradients, 2 runs (12 atoms): 8 s (400 k-points) and 18 s (792 k-points) on 16 vCPUs (AMD EPYC).", "r²SCAN single point (12 atoms, 360 k-points): 50 s on 4 vCPUs (AMD EPYC).", "Together these used 10 vCPU-minutes."]}}